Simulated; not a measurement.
{"formula": "Ti2AlN", "space_group": "P6_3/mmc", "property": "relaxed structure and ground state", "method": {"name": "optB86b-vdW", "program": "VASP 6.6.1", "in_general": "The crystal is relaxed with density functional theory in VASP, a plane-wave PAW code, using optB86b-vdW, a nonlocal van der Waals functional, with spin. DFT starts from a learned potential's guess (PET-MAD or PET-OMat) where that lies near the starting structure, and from the starting structure too where the guess goes far. A few collinear magnetic orders are tried wherever a moment survives, and the relaxation keeps the starting symmetry unless such an order lowers it. All this is at 0 K, for perfectly ordered crystals, without zero-point energy, spin–orbit coupling or a Hubbard U. VASP gives the energies, forces and stresses, and our own optimiser moves the atoms and the cell, with the stress corrected for the finite cutoff."}, "values": {"volume_Å3_per_atom": 13.04, "density_g_per_cm3": 4.35, "formation_energy_eV_per_atom": -1.285, "band_gap_eV": 0.0, "magnetic_order": "none"}, "structure": {"cell": {"a": 2.978, "c": 13.579}, "sites": [["Ti", "4f", "1/3", "2/3", 0.5854], ["Al", "2c", "1/3", "2/3", 0.25], ["N", "2a", 0, 0, 0]], "relaxed_in": "optB86b-vdW", "starting_structure": "a calculated one from the Materials Project", "before_relaxation": {"space_group": "P6_3/mmc", "cell": {"a": 2.98, "c": 13.624}, "sites": [["Ti", "4f", "1/3", "2/3", 0.5858], ["Al", "2c", "1/3", "2/3", 0.25], ["N", "2a", 0, 0, 0]]}}, "notes_on_the_results": {"notes": ["Relaxed Ti₂AlN: space group P6_3/mmc, 8 atoms in the primitive cell, 13.04 Å³ per atom, 4.35 g/cm³", "Neighbours: Ti has 3 N at 2.07 Å, 3 Al at 2.82 Å and 9 Ti (3 at 2.89 and 6 at 2.98 Å). Al has 6 Ti at 2.82 Å and 6 Al at 2.98 Å [anticuboctahedron]. N has 6 Ti at 2.07 Å [NTi₆ octahedron].", "Formation energy: −1.285 eV per atom, from ω-Ti (space group P6/mmm; optB86b-vdW puts this form 11 meV per atom lower than hcp Ti), fcc Al (space group Fm-3m) and N₂ molecules.", "Magnetism: no moments. No lower state came from starting with parallel spins.", "Band gap (optB86b-vdW): none, so it is a metal. The density of states at the Fermi level, averaged over about 0.1 eV, is 0.48 per eV per atom."]}, "run_times": {"this_calculation": ["VASP, optB86b-vdW single point, 4 runs (8 atoms): from 24 s (72 k-points, spin-polarised, light settings) to 62 s (363 k-points, spin-polarised, light settings) on 16 vCPUs (AMD EPYC), summing to 2.9 min.", "The learned potential PET-OMat, finite-difference Hessian to precondition DFT's relaxation, 2 runs (8 atoms): 7 to 8 s each on 4 vCPUs (AMD EPYC).", "VASP, optB86b-vdW relaxation, 2 runs (8 atoms, 3 steps): 83 s (300 k-points) and 2.4 min (507 k-points) on 16 vCPUs.", "VASP, optB86b-vdW single point with band energies (8 atoms, 507 k-points, bands at 108 k-points): 1.7 min on 16 vCPUs (AMD EPYC).", "Together these used 2.2 vCPU-hours."]}}